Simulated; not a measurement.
{"formula": "Ba4Mn2PtO10", "space_group": "Cmce", "property": "Bader charges", "method": {"name": "r²SCAN+U (U = 1.7 eV on Mn), with Bader's analysis of the density", "program": "our DFT code", "known_error": "In our tests on over 100 crystals, our DFT code's and VASP's mean charges of an element differed by 0.01 e in the median, and by about 0.3 e at most, in perchlorates, where our DFT code's match a calculation with all the electrons."}, "notes": ["Sites are numbered by element in the order of the structure's list, and are given only where an element's atoms differ by 0.05 e or more.", "A Bader charge is not an oxidation state: in a salt it's usually smaller, and in an alloy it also counts how the atoms share the space.", "Our own script averages the atoms' charges, and gives any maximum of the density on a bond between two like atoms of a non-metal or metalloid to those atoms.", "The values leave out spin–orbit coupling.", "The remaining notes are on the crystal's structure and ground state.", "In our tests on oxides, the gap in r²SCAN with a U missed measured ones by 0.5 eV on average, and was about as often too wide as too narrow.", "With spin–orbit coupling a gap in r²SCAN+U is usually too narrow, so it needn't be nearer the real one than the gap without.", "r²SCAN+U can choose the wrong magnetic order, or give one to a crystal that really has none."], "caution": "The crystal's structure or ground state is in some doubt; see the notes after the results.", "structure": {"cell": {"a": 5.689, "b": 13.194, "c": 13.088}, "sites": [["Ba", "8f", 0, 0.0326, 0.3575], ["Ba", "8f", 0, 0.239, 0.1141], ["Mn", "8f", 0, 0.1313, 0.844], ["Pt", "4a", 0, 0, 0], ["O", "8e", 0.25, 0.3782, 0.25], ["O", "8f", 0, 0.0301, 0.1516], ["O", "8f", 0, 0.2322, 0.3468], ["O", "16g", 0.2216, 0.1111, 0.9567]], "relaxed_in": "r²SCAN+U (U = 1.7 eV on Mn)", "starting_structure": "a guess, made by putting other elements into another crystal's structure, and relaxing or resizing it with learned potentials"}, "values": {"mean_charges_e": {"Ba": 1.6, "Mn": 1.95, "Pt": 1.46, "O": -1.18}, "charges_of_unlike_sites_e": {"O1": -1.23, "O2": -1.19, "O3": -1.22, "O4": -1.12}, "mean_basin_volumes_Å3": {"Ba": 22.7, "Mn": 6.8, "Pt": 12.1, "O": 12.9}}, "ground_state": {"method": "r²SCAN+U", "program": "our DFT code", "energy_above_hull_meV_per_atom": 0, "magnetic_order": "antiferromagnetic"}, "notes_on_the_results": {"notes": ["The remaining notes are on the crystal's structure and ground state.", "The ground state's band edges weren't searched for again with spin–orbit coupling, so its gap with that may be too wide."]}, "run_times": {"this_property": ["Our DFT code, r²SCAN+U single point with Bader charges (34 atoms, 80 k-points, spin-polarised): 1.9 min on 16 vCPUs (AMD EPYC)."]}}